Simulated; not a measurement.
{"formula": "La3RuGa3Ge2", "space_group": "P-62m", "property": "orbital make-up of the electronic states", "method": {"name": "r²SCAN, with Löwdin's projections of the states", "program": "our DFT code", "known_error": "In our tests on 61 crystals, our DFT code and VASP agreed within 0.05 eV on a centre and 1 point on a share nine times in ten, but another choice of orbitals often changes a share by 10 to 60% of itself, and typically moves a centre by 0.1 eV, or by 0.3 for an early metal's d and 0.7 for a metal's p."}, "notes": ["Our DFT code projects the states on free atoms' orbitals, made orthogonal by Löwdin's method, and our own script averages over energy, so counts and shares are approximate.", "A shell's centre is the mean energy of the middle 80% of its filled states, over all its element's atoms, and its marks are the means around their 10% and 90% points. Its count includes its share of the bonds, so a formally empty shell has one too.", "Energies are from the Fermi level, and states are counted down to −12 eV, or −17 for La 5d, Ga 4s, Ga 4p, Ge 4s and Ge 4p. A shell may have gaps between its marks, so its centre is a mean and needn't be a level. Weight in a distant band can pull a mark far out, and the centre too.", "Densities of states are of both spins, and are converged to about 5%, except beside narrow peaks and in dips. Those at the Fermi level are averaged over about 0.1 eV, so beside a steep edge they take in its tail.", "The rest of the states lies in shells that aren't named, such as most elements' outer s, or in no orbital, as between the atoms. Most metals' empty p shells aren't projected on, so their neighbours' counts and shares take in part of that weight.", "The d shell of La is wide enough to take in part of the neighbours' states, so its weight in the filled states and at the Fermi level can be too high.", "The f shell of La is empty in the free atom, so its count is mixed in from other states, and its weight in the filled states and at the Fermi level depends much on the projection."], "structure": {"cell": {"a": 7.274, "c": 4.409}, "sites": [["La", "3f", 0.4019, 0, 0], ["Ru", "1a", 0, 0, 0], ["Ga", "3g", 0.7815, 0, 0.5], ["Ge", "2d", "1/3", "2/3", 0.5]], "relaxed_in": "r²SCAN", "starting_structure": "a calculated one from the Alexandria database"}, "values": {"filled_shells": {"La 5d": {"electrons_per_atom": 2.1, "centre_eV": -2.45, "lower_mark_eV": -7.3, "upper_mark_eV": -0.5}, "La 4f": {"electrons_per_atom": 0.2, "centre_eV": -1.64, "lower_mark_eV": -4.5, "upper_mark_eV": -0.4}, "Ru 4d": {"electrons_per_atom": 7.3, "centre_eV": -1.93, "lower_mark_eV": -3.6, "upper_mark_eV": -0.9}, "Ga 4s": {"electrons_per_atom": 1.1, "centre_eV": -6.34, "lower_mark_eV": -8.8, "upper_mark_eV": -2.7}, "Ga 4p": {"electrons_per_atom": 2.0, "centre_eV": -2.93, "lower_mark_eV": -7.7, "upper_mark_eV": -0.7}, "Ge 4s": {"electrons_per_atom": 1.3, "centre_eV": -8.18, "lower_mark_eV": -9.1, "upper_mark_eV": -5.1}, "Ge 4p": {"electrons_per_atom": 2.8, "centre_eV": -2.06, "lower_mark_eV": -5.0, "upper_mark_eV": -0.9}}, "states_at_the_fermi_level_per_eV_per_atom": 0.43, "mean_states_per_eV_per_atom_in_ranges_from_the_fermi_level": {"−1.5 to 0 eV": 0.68, "−0.3 to 0 eV": 0.42, "0 to 0.3 eV": 0.36, "0 to 1.5 eV": 0.48}, "shares_at_the_fermi_level_percent": {"La 5d": 48, "Ga 4p": 20, "Ru 4d": 14, "Ge 4p": 6, "La 4f": 3, "Ga 4s": 2, "the rest": 6}, "states_at_the_fermi_level_per_eV_per_atom_of_its_element": {"La 5d": 0.62, "La 4f": 0.044, "Ru 4d": 0.56, "Ga 4s": 0.028, "Ga 4p": 0.26, "Ge 4s": 0.01, "Ge 4p": 0.11}}, "ground_state": {"method": "r²SCAN", "program": "our DFT code", "energy_above_hull_meV_per_atom": 73, "magnetic_order": "none"}, "notes_on_the_results": {"notes": ["Within 1.5 eV of the Fermi level the density of states, per eV and atom and averaged over about 0.1 eV, is highest (1.44) at −1.40 eV. It stays above half of that from −2.88 to −1.12 eV, which reaches beyond those 1.5 eV. Within 1.5 eV of the Fermi level it is lowest (0.30) at +0.35 eV."]}, "run_times": {"this_property": ["Our DFT code, r²SCAN single point with density of states (9 atoms, 288 k-points, 1,815-point k-mesh for the density of states): 31 s on 16 vCPUs (AMD EPYC)."]}}